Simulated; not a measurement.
{"formula": "Y2Au", "space_group": "Pnma", "property": "phonon-limited electrical resistivity", "method": {"name": "Harmonic phonons and their coupling to the electrons by linear response in r²SCAN, without spin–orbit coupling, and then the Boltzmann equation, whose result our own script scales to the converged plasma energy", "program": "dft", "known_error": "In our tests it gave 0.35 to 1.6 times the measured resistivities of 37 compounds, and typically 0.85 times."}, "notes": ["The mesh of phonons stands for a supercell 11 Å wide. The electrons' smearing of 0.4 eV, with which the phonons were calculated, can hide a weak charge-density wave. For the sums over the Fermi surface, the phonons and their coupling were interpolated onto a much denser mesh.", "The resistivity that is given without an axis is the inverse of the conductivity's mean over directions, the mean free path is a mean too, and the plasma energy a root mean square.", "Spin–orbit coupling is left out, which may matter with Au.", "In our tests on 20 superconductors, λ in r²SCAN was typically 1.5 times the value inferred from experiment."], "caution": "Some of these results are doubtful; see the notes after them.", "structure": {"cell": {"a": 7.14, "b": 4.98, "c": 8.92}, "sites": [["Y", "4c", 0.012, 0.25, 0.1736], ["Y", "4c", 0.1462, 0.25, 0.5837], ["Au", "4c", 0.2427, 0.25, 0.9035]], "relaxed_in": "r²SCAN", "starting_structure": "a measured one from the Crystallography Open Database"}, "values": {"resistivity_300K_microohm_cm": 95, "resistivity_by_axis_300K_microohm_cm": {"a": 92, "b": 83, "c": 120}, "resistivity_rise_300K_percent_per_K": 0.35, "resistivity_77K_microohm_cm": 19, "resistivity_of_8nm_wire_along_best_of_three_axes_300K_microohm_cm": 100, "current_weighted_mean_free_path_300K_nm": 3.1, "drude_lifetime_300K_fs": 9.1, "electronic_thermal_conductivity_by_wiedemann_franz_300K_W_per_m_K": 7.7, "plasma_energy_eV": 2.4, "plasma_energy_by_axis_eV": {"a": 2.5, "b": 2.5, "c": 2.1}, "root_mean_square_fermi_speed_1e6_m_per_s": 0.26, "states_of_both_spins_at_fermi_level_per_eV_per_atom": 0.87, "electron_phonon_coupling_lambda": 0.45, "transport_electron_phonon_coupling": 0.46, "phonon_energy_below_which_half_of_the_transport_coupling_lies_meV": 11, "phonon_energy_below_which_half_of_the_resistivity_at_77K_lies_meV": 9.1}, "ground_state": {"method": "r²SCAN", "program": "dft", "energy_above_hull_meV_per_atom": 0, "magnetic_order": "none"}, "notes_on_the_results": {"notes": ["In μΩ cm, the resistivity is 1207 times the transport coupling, λ_tr, over the square of the plasma energy in eV, times 0.98 for how fully 300 K excites the phonons, and times 0.99 for the rest: the current favours the states that scatter least, and the bands change within kT of the Fermi level. The rise with temperature and the value at 77 K are by Ziman's formula, which at 77 K lay 10 to 80% above the full Boltzmann equation in our tests.", "The wire is a square one along b, the best of three directions at right angles, whose walls scatter every electron diffusely. Wires in other directions may differ: in our two tests on cubic metals, they gave up to 7% more in NiAl, and about twice as much in ReO₃.", "The mean free path isn't scaled to the converged plasma energy, and its convergence with the mesh for the Fermi surface wasn't checked. With an eighth of the points on the mesh for the Fermi surface, the resistivity comes out within 1%, and the wire's differs by under 1%. The full mesh's density of states is within 3% of the converged one. The phonons' own mesh wasn't refined. At q = (0, 0, 0.5), q = (0, 0.5, 0.5), q = (0.5, 0, 0), q = (0.5, 0, 0.5), q = (0.5, 0.5, 0) and q = (0.5, 0.5, 0.5) in the reciprocal axes of the cell that is given, where a distortion would double the primitive cell, the phonons are merely interpolated, so an instability there could be missed."]}, "run_times": {"this_property": ["r²SCAN single point (12 atoms, 36 k-points): 17 s on 4 vCPUs (Intel Xeon).", "r²SCAN single point (12 atoms, 280 k-points): 8 s on 16 vCPUs (AMD EPYC).", "r²SCAN relaxation (12 atoms, 120 k-points, 2 steps): 6 s on 16 vCPUs (AMD EPYC).", "r²SCAN DFPT electron–phonon coupling with its ground state, Boltzmann resistivity and Eliashberg equations (12 atoms, 108 k-points, 4-point q-mesh, 2,048-point fine k- and q-mesh): 73 min on 60 vCPUs (AMD EPYC).", "Together these used 73 vCPU-hours."]}}